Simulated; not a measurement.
{"formula": "Sr2ZnGe2O7", "space_group": "P-42_1m", "property": "Seebeck coefficient against doping and temperature", "of": {"carriers": "electrons"}, "method": {"name": "Boltzmann equation at a constant relaxation time, on r²SCAN's bands with spin–orbit coupling", "program": "The DFT code and BoltzTraP2 26.3.1", "known_error": "In our only tests with gaps over 1 eV in r²SCAN, on three oxides and TiCoSb, whose gaps reach 2.2 eV, it fell short of all 14 measured coefficients, typically by a third. Our checks add no k-points between the lines that a note describes, so a value can occasionally be off by several times what they show, above all where many bands cross near an edge, as in a supercell."}, "notes": ["Each mass is that of one parabolic band with as many electrons and the same conductivity or Seebeck coefficient.", "The values without an axis are for grains of all orientations side by side.", "While one sign of carrier conducts, the coefficient depends on how the relaxation time changes with energy, and not on its length. The second set of values has scattering in proportion to the density of states, which in doped crystals missed measurements by more, nearly always falling short, and sometimes had the wrong sign.", "The highest power factor is sought among the dopings of 10¹⁷ to 10²¹ per cm³ that give the coefficient the carriers' own sign, and leave the Fermi level within 0.5 eV of the gap.", "Doping only moves the Fermi level in the static crystal's bands, which is crude at 10²¹ per cm³. Phonon drag and polarons are left out, and whether the crystal can be so doped or so heated isn't calculated.", "The remaining notes are on the crystal's structure and ground state.", "The gap in r²SCAN is typically 20 to 30% too narrow, by our tests."], "caution": "Some of these results are doubtful; see the notes after them.", "structure": {"cell": {"a": 8.153, "c": 5.33}, "sites": [["Sr", "4e", 0.1651, 0.6651, 0.4932], ["Zn", "2a", 0, 0, 0], ["Ge", "4e", 0.3569, 0.8569, 0.0474], ["O", "2c", 0, 0.5, 0.8199], ["O", "4e", 0.3616, 0.8616, 0.7245], ["O", "8f", 0.082, 0.1787, 0.7931]], "relaxed_in": "r²SCAN", "starting_structure": "a measured one from the Crystallography Open Database"}, "values": {"net_doping_per_cm3": [1e+18, 1e+19, 1e+20, 1e+21], "seebeck_coefficient_microvolt_per_K": {"300 K": [-376, -188, -56, null], "600 K": [-467, -272, -106, null], "900 K": [-521, -324, -146, null]}, "seebeck_coefficient_with_scattering_by_density_of_states_microvolt_per_K": {"300 K": [-331, -148, -34, null], "600 K": [-418, -226, -70, null], "900 K": [-470, -274, -102, null]}, "seebeck_coefficient_by_axis_microvolt_per_K": {"a": {"300 K": [-376, -188, -56, null], "600 K": [-467, -272, -106, null], "900 K": [-521, -325, -146, null]}, "c": {"300 K": [-376, -188, -56, null], "600 K": [-466, -272, -105, null], "900 K": [-520, -324, -145, null]}}, "conductivity_over_relaxation_time_1e18_per_ohm_m_s": {"300 K": [0.069, 0.68, 6.4, null], "600 K": [0.066, 0.66, 6.3, null], "900 K": [0.064, 0.64, 6.1, null]}, "conductivity_over_relaxation_time_by_axis_1e18_per_ohm_m_s": {"a": {"300 K": [0.07, 0.69, 6.5, null], "600 K": [0.067, 0.67, 6.4, null], "900 K": [0.065, 0.65, 6.2, null]}, "c": {"300 K": [0.066, 0.66, 6.2, null], "600 K": [0.064, 0.64, 6.0, null], "900 K": [0.062, 0.61, 5.9, null]}}, "fermi_level_above_the_conduction_band_bottom_eV": {"300 K": [-0.05, 0.03, 0.19, null], "600 K": [-0.15, -0.02, 0.17, null], "900 K": [-0.27, -0.09, 0.15, null]}, "conductivity_mass_in_electron_masses": {"300 K": [0.41, 0.41, 0.44, null], "600 K": [0.43, 0.43, 0.45, null], "900 K": [0.44, 0.44, 0.46, null]}, "seebeck_mass_in_electron_masses": {"300 K": [0.4, 0.4, 0.41, null], "600 K": [0.41, 0.41, 0.42, null], "900 K": [0.41, 0.41, 0.42, null]}, "highest_power_factor_over_relaxation_time_1e10_W_per_m_K2_s": {"300 K": 2.6, "600 K": 7.2, "900 K": 13}, "doping_at_that_power_factor_per_cm3": {"300 K": 2e+19, "600 K": 6e+19, "900 K": 1e+20}, "seebeck_coefficient_at_that_power_factor_microvolt_per_K": {"300 K": -132, "600 K": -136, "900 K": -136}, "gap_of_these_bands_eV": 3.77}, "ground_state": {"method": "r²SCAN", "program": "dft", "energy_above_hull_meV_per_atom": 0, "magnetic_order": "none"}, "notes_on_the_results": {"notes": ["The bands have a gap of 3.77 eV, against a gap of 3.77 eV without spin–orbit coupling.", "Within 0.3 eV of their bottom, the conduction bands have minima at Γ (one valley).", "The sums count the calculated bands' states within 1.2 eV of the band edges, with BoltzTraP2's limit on the Fermi function's argument (fd._FD_XMAX) set to 60. For the second set, our script finds the mean squared velocity at each energy in bins of 0.005 meV, on up to eight randomly shifted k-meshes.", "BoltzTraP2 interpolated the bands from 258 k-points that symmetry leaves distinct, and misses further points near the edges by about 1 meV. The crystal's lattice planes lie up to 8.2 Å apart, so each k-point near a band edge was put on a line of 20 across the zone, at right angles to those planes. As a check, the sums were repeated with lines of half as many, with other random shifts. That changes the given tables of Seebeck coefficients and conductivities by 2% or less, with a coefficient's size taken as at least 86 μV/K and at most 500.", "A null Seebeck coefficient at one doping is where the Fermi level would lie over 0.5 eV beyond the gap, which wasn't calculated."]}, "run_times": {"this_property": ["r²SCAN+SOC single point with band energies, 3 runs (24 atoms, 24 k-points): from 18 s (bands at 5 k-points) to 58 s (bands at 54 k-points) on 16 vCPUs (AMD EPYC), summing to 1.8 min.", "r²SCAN+SOC single point with band energies, 2 runs (24 atoms, 24 k-points): 8.2 min (bands at 106 k-points) and 8.9 min (bands at 107 k-points) on 16 vCPUs (Intel Xeon).", "BoltzTraP2, band interpolation and Boltzmann transport, 2 runs (24 atoms, 38 bands): 38 s (258 irreducible k-points) and 48 s (139 irreducible k-points) on 4 vCPUs (AMD EPYC).", "BoltzTraP2, band interpolation and search for valleys (24 atoms, 38 bands, 51 irreducible k-points): 4 s on 4 vCPUs (AMD EPYC).", "Together these used 5.2 vCPU-hours."]}}